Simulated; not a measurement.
{"step": "N2H4* → 2 NH2*", "face": "Ru(0001)", "about": "Part of a network of reactions for the thermal atomic layer deposition of Ru on itself. The slab was cut from the crystal at rev-vdW-DF2's lattice (a = 2.711, c = 4.276 Å), and is 6.4 Å thick, with its lowest 50% of atoms held. In rev-vdW-DF2's tests of this slab with Cl, CO and an adatom, a finer k-mesh than the energies' moved an energy of adsorption by up to 0.01 eV (0.5%), a wider cell (where the site was the same) by 0.01 eV (0.6%), and more held layers by 0.07 eV (3.3%), where the percentages are of those energies' mean size.", "method": "Plane-wave PAW DFT in our DFT code. rev-vdW-DF2 made the structures and vibrations, from starts that learned potentials proposed, and r²SCAN+rVV10, optB88-vdW and RPBE are single points on those structures. optB88-vdW is close kin to rev-vdW-DF2, so their agreement shows little, and RPBE has no dispersion, so it binds large fragments too weakly. A star marks what is adsorbed. Each fragment is alone in its cell on a clean face, where a film that grows is crowded and rough. Energies are electronic, with no zero-point energy unless they say so. The slab is Ru64, with its lowest 32 atoms held, in a cell of 1.02 nm² by 22.5 Å, with a dipole correction. Its k-mesh is 2×2 shifted for structures and 3×3 shifted for energies, which are extrapolated from a Gaussian smearing of 0.2 eV. Each energy had a search for lower electronic states. rev-vdW-DF2's also tested for a magnet, and the other methods have spin only where it found one. Wavenumbers are with the slab held still, so by the reduced mass the stretch of a bond to one of its atoms is too low, by up to about half where that atom is much the lighter. Reactants and products are each at their lowest found, and apart, from runs that aren't among those timed here. Free molecules and solids were relaxed in rev-vdW-DF2 too, in cells and meshes of their own, and each method has one cutoff for them and the slab. Atoms count as bonded within 1.22 times the sum of their covalent radii plus 0.1 Å, and hollows of different stacking aren't told apart.", "search": "The learned potential PET-MAD began 18 scans and 40 guesses with the bonds half made, and refined the lowest, which it also tried at 24 other places. Another learned potential climbed from 32 copies of the lowest tops. DFT tried 1 of the lowest paths, and a lower one may exist. Moves between sites and conformers are taken to be faster than the step. One calculator jumped between all these structures, which is the likely cause of any warning on its trajectory's energy.", "known_errors": ["Against 15 barriers of small molecules on Ru, Rh, Ir and NiAl, derived from measurements (three are those of functionals that match molecular beams, one of them RPBE), the mean absolute error was 0.41 eV (46% of the mean size) in rev-vdW-DF2, 0.50 (55%) in r²SCAN+rVV10, 0.35 (39%) in optB88-vdW and 0.16 (18%) in RPBE. On average rev-vdW-DF2 put the 7 from the gas 0.56 eV (77%) too low, the 5 splittings on the surface 0.29 eV (31%) too low and the 3 recombinations 0.28 eV (22%) too high. In rev-vdW-DF2, 29 differences between them of over 0.2 eV (0.87 on average) were 58% off, and 86% had the right sign. So rev-vdW-DF2 missed our pass mark (0.2 eV and 25%, with differences under 50% off and 85% right in sign). RPBE met it. Trends between faces are barely tested. No measured case had a halogen, a precursor or a large ligand, or was on Mo or a silicide.", "A random 162 steps were searched again on PET-MAD alone, about three times as hard and from another seed. In rev-vdW-DF2 its top was over 0.1 eV lower (about 14% of a typical barrier) in 24, and that much higher in 11. Only 10 of the lower ones were converged saddles that lead to the products, and those were at most 0.5 eV lower.", "As a test of the program alone, VASP made r²SCAN+rVV10 single points on the same structures for 1099 steps of smaller fragments without spin. Its barriers differed from our DFT code's by a mean 0.004 eV (0.6% of their mean size), and by at most 0.03."], "outcome": "The top is a saddle that was converged on DFT's forces, with a negative curvature along its mode. DFT relaxations from its two sides gave the structures before and after it. Those could stop at 0.05 eV/Å, so either may be a shelf and no true minimum.", "top_above_the_reactants_eV": {"rev-vdW-DF2": 0.31, "r²SCAN+rVV10": 0.4, "optB88-vdW": 0.26, "RPBE": 0.29, "range": "0.14 eV, 44% of their mean size (0.14 eV without RPBE)"}, "top_above_the_free_molecule_eV": {"rev-vdW-DF2": -1.43, "r²SCAN+rVV10": -1.51, "optB88-vdW": -1.41, "RPBE": -0.49, "range": "1.02 eV, 84% of their mean size (0.10 eV without RPBE)", "signs": "agree"}, "reaction_energy_eV": {"rev-vdW-DF2": -1.65, "r²SCAN+rVV10": -1.76, "optB88-vdW": -1.67, "RPBE": -1.59, "range": "0.17 eV, 10% of their mean size (0.11 eV without RPBE)", "signs": "agree"}, "rates": {"about": "By transition-state theory, at kT/h over the highest in free energy of the top and the two sides, with no tunnelling, diffusion or count of equivalent paths. Where two fragments meet, a constant is per site, and is to be multiplied by both coverages. The adsorbate's atoms vibrate harmonically on a rigid slab, with imaginary modes and those under 50 cm⁻¹ raised to that, which understates the entropy of what is loosely bound.", "°C": [200, 300, 400], "forward": {"rev-vdW-DF2_zero_point_change_to_the_top_eV": -0.1, "rev-vdW-DF2_prefactor_over_the_top_at_300_°C_per_s": "6.4e+12", "log10_rate_constant_per_s": {"rev-vdW-DF2": [10.5, 11.0, 11.3], "r²SCAN+rVV10": [9.5, 10.2, 10.6], "optB88-vdW": [11.0, 11.4, 11.7], "RPBE": [10.7, 11.1, 11.4], "range": [1.5, 1.2, 1.1], "range_without_RPBE": [1.5, 1.2, 1.1]}}, "backward": {"rev-vdW-DF2_zero_point_change_to_the_top_eV": -0.01, "rev-vdW-DF2_prefactor_over_the_top_at_300_°C_per_s": "9.7e+12", "log10_rate_constant_per_s": {"rev-vdW-DF2": [-7.9, -4.2, -1.6], "r²SCAN+rVV10": [-10.0, -6.0, -3.1], "optB88-vdW": [-7.6, -4.0, -1.4], "RPBE": [-7.1, -3.5, -1.1], "range": [2.9, 2.5, 2.0], "range_without_RPBE": [2.4, 2.0, 1.7]}}, "from_the_gas": {"about": "Of an ideal gas that is trapped at every collision, and then either leaves or takes this step, on 15 sites a nm².", "collisions_per_site_and_s_at_10_Pa": [14000.0, 13000.0, 12000.0], "log10_chance_per_collision": {"rev-vdW-DF2": [0.0, 0.0, 0.0], "r²SCAN+rVV10": [0.0, 0.0, 0.0], "optB88-vdW": [0.0, 0.0, 0.0], "RPBE": [0.0, -0.2, -0.4], "range": [0.0, 0.2, 0.4], "range_without_RPBE": [0.0, 0.0, 0.0]}}}, "in_rev-vdW-DF2": {"apart": {"N2H4*": "N to 1 Ru (×2)", "NH2*": "N to 2 Ru"}, "along_the_path": {"before": {"eV_against_the_top_on_the_structures_mesh": -0.31, "parting_N1–N4_Å": 1.48, "bonded": "N to 1 Ru (×2)"}, "top": {"eV_against_the_top_on_the_structures_mesh": 0.0, "parting_N1–N4_Å": 1.89, "bonded": "N to 1 Ru (×2)"}, "after": {"eV_against_the_top_on_the_structures_mesh": -1.93, "parting_N1–N4_Å": 5.42, "bonded": "N to 2 Ru (×2)"}}, "at_the_top": {"bonds_to_the_slab_Å": {"N1–Ru(s)": [2.05], "N4–Ru(s)": [2.05]}, "own_bonds_Å": {"N1–H2": 1.03, "N1–H3": 1.03, "N4–H5": 1.03, "N4–H6": 1.03}, "bader_charge_e": -0.11, "bader_charges_e": {"N1": -0.8, "H2": 0.37, "H3": 0.37, "N4": -0.8, "H5": 0.37, "H6": 0.37}, "work_function_eV": {"clean": 5.3, "with_it": 4.16}, "d_band_centre_of_the_bonded_atoms_when_clean_eV": -1.46, "largest_move_of_a_slab_atom_Å": 0.07, "wavenumbers_cm-1": "391i 121 143 204 428 441 547 571 780 834 839 881 1434 1456 3300 3304 3417 3418", "structure_Å": "N1 0.00 0.00 2.08; H2 0.84 0.23 2.62; H3 -0.61 -0.62 2.63; N4 -0.95 1.63 2.08; H5 -1.79 1.40 2.62; H6 -0.34 2.25 2.63; Ru(s) 0.19 -0.34 0.07; Ru(s) -1.15 1.97 0.07"}}, "notes": ["No barrier was sought between the gas and its adsorbed state."], "run_times": ["a search for a fragment's poses with the learned potential PET-MAD (70 atoms): 143 s on 16 vCPUs (AMD EPYC).", "a search for a step's saddles with the learned potential PET-MAD (70 atoms): 854 s on 16 vCPUs (AMD EPYC).", "rev-vdW-DF2 search for a saddle and its ends in our DFT code, with the learned potential PET-MAD choosing the steps (70 atoms): 500 s on 16 vCPUs (AMD EPYC).", "rev-vdW-DF2 relaxation of a slab in our DFT code (64 atoms): 29 s on 16 vCPUs (AMD EPYC).", "rev-vdW-DF2 single point on a slab in our DFT code, with a search for lower electronic states, 3 runs (64 to 70 atoms): 16 to 310 s each on 16 vCPUs (AMD EPYC).", "r²SCAN+rVV10 single point on a slab in our DFT code, with a search for lower electronic states, 2 runs (64 to 70 atoms): 130 to 186 s each on 16 vCPUs (AMD EPYC).", "optB88-vdW single point on a slab in our DFT code, with a search for lower electronic states, 2 runs (64 to 70 atoms): 32 to 62 s each on 16 vCPUs (AMD EPYC).", "RPBE single point on a slab in our DFT code, with a search for lower electronic states, 2 runs (64 to 70 atoms): 24 to 49 s each on 16 vCPUs (AMD EPYC).", "searches for saddles and their ends with a learned potential, and not DFT (70 atoms): 7 s on one shared H100.", "rev-vdW-DF2 force constants of an adsorbate by finite differences in our DFT code (70 atoms): 479 s on 16 vCPUs (AMD EPYC)."]}